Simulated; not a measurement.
{"formula": "La2As4O9", "space_group": "P-1", "property": "band gap under pressure", "method": {"name": "r²SCAN, from cells of slightly less and more volume with the shape and atoms relaxed, at 0 K", "program": "dft", "known_error": "In our tests of r²SCAN on nine mostly stiff crystals without moments, the gap's dE/d ln V was on average 1.0 eV from the measured one and its dE/dP 7 meV per GPa, though a soft crystal's error per GPa can be many times that."}, "notes": ["The remaining notes are on the crystal's structure and ground state.", "The gap in r²SCAN is typically 20 to 30% too narrow, by our tests."], "caution": "Some of these results are doubtful; see the notes after them.", "values": {"gap_slope_with_pressure_meV_per_GPa": null, "gap_slope_with_log_volume_eV": null, "least_direct_gap_slope_with_log_volume_eV": null, "hydrostatic_bulk_modulus_GPa": 23.9}, "structure": {"cell": {"a": 7.022, "b": 7.819, "c": 9.796, "alpha": 96.16, "beta": 104.29, "gamma": 104.54}, "sites": [["La", "2i", 0.2165, 0.0326, 0.4014], ["La", "2i", 0.2465, 0.557, 0.3801], ["As", "2i", 0.1723, 0.2794, 0.0606], ["As", "2i", 0.2548, 0.4228, 0.7125], ["As", "2i", 0.3083, 0.8464, 0.7041], ["As", "2i", 0.3177, 0.7373, 0.0811], ["O", "2i", 0.0104, 0.279, 0.6725], ["O", "2i", 0.1028, 0.8073, -0.0117], ["O", "2i", 0.1273, 0.9484, 0.6279], ["O", "2i", 0.1456, 0.6038, 0.6434], ["O", "2i", 0.1816, 0.5162, 0.1109], ["O", "2i", 0.2227, 0.253, 0.2385], ["O", "2i", 0.3424, 0.369, 0.5624], ["O", "2i", 0.3569, 0.8329, 0.2565], ["O", "2i", 0.4087, 0.8344, 0.5539]], "relaxed_in": "r²SCAN", "starting_structure": "a guess, made by putting other elements into another crystal's structure, and relaxing or resizing it with learned potentials"}, "ground_state": {"method": "r²SCAN", "program": "dft", "energy_above_hull_meV_per_atom": 4, "band_gap_eV": 3.87, "magnetic_order": "none"}, "notes_on_the_results": {"notes": ["With 2% less and more volume (steps of 0.02 in ln V), and the shape and atoms relaxed, the pressure changes by +0.52 and −0.43 GPa, which is a bulk modulus of 23.9 GPa. Each 1% of volume changes a by 0.15%, b by 0.14% and c by 0.74%, and the angles too.", "The r²SCAN gap changes by −13 meV when squeezed and by −6 meV when stretched. Those make no single slope. The squeezed side alone gives a dE/d ln V of 0.64 eV and the stretched side −0.32, and neither counts as a result.", "The least direct gap changes by −23 meV when squeezed and by +13 meV when stretched. Those make no single slope. The squeezed side alone gives a dE/d ln V of 1.14 eV and the stretched side 0.65, and neither counts as a result.", "The remaining notes are on the crystal's structure and ground state.", "Learned potentials relaxed some other structures of this formula and put them higher, and DFT didn't calculate them, so one may still be lower."]}, "run_times": {"this_property": ["r²SCAN relaxation in a fixed cell, 11 runs (30 atoms, 96 k-points): from 56 s (4 steps) to 2.8 min (9 steps) on 16 vCPUs (AMD EPYC), summing to 18 min.", "r²SCAN single point with band energies, 3 runs (30 atoms, 24 k-points): from 25 s to 26 s (both of those: bands at 55 k-points) on 16 vCPUs (AMD EPYC), summing to 76 s.", "Together these used 5.1 vCPU-hours."]}}